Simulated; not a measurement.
{"material": "amorphous SiO₂/largely crystalline HfO₂ with an oxide layer of 50% Be and 50% Y", "family": "dipole layers between amorphous silica and largely crystalline hafnia", "design": {"dopant": "Be", "codopant": "Y", "share": 50}, "added_cations_1e14_per_cm2": {"Be": 3.63, "Y": 3.63}, "method": "Learned potentials made this structure. NEP89 quenched the two films, and PET-MAD relaxed them, and then, with every mass set to 25 u, melted the middle of the stack at 5000 K, held it at 3200 K for 4.5 ps, cooled it to 1400 K in 9 ps and then to 100 K, and relaxed it. r²SCAN at 500 eV (PAW, Γ point, dipole correction) then relaxed it for up to 12 steps, towards 0.12 eV/Å. Atoms tagged 0 stayed where the potentials put them, and those tagged 2 moved as one body. The undoped stacks' and crystalline oxides' values were calculated beforehand in the DFT code, with the same PAW files. A threshold shift is the vacuum step of a blank, which is the same stack with a layer of HfO₂, less this stack's.", "check_against_measurements": "This method missed its check: for six elements, differences between mean shifts were 0.32 V off, where 0.25 was allowed and predicting no change gives 0.44. That supports a large change's direction, and not its size. The other quantities are unchecked. No measured shift was compared for Be. Measured with Y alone, in other stacks: −0.14 V for 0.1 nm of its oxide, and −0.22 V for 0.7 nm (Zheng et al., IEEE Transactions on Electron Devices, 2022).", "limits": "There is no silicon channel, gate metal or fixed charge, and the layer was put at the interface by hand. The potentials have no explicit long-range electrostatics. PET-MAD's energies favour large dipoles more than r²SCAN's do, so it probably exaggerates differences between layers. The slab's free faces can set its gap. The melt's height is fixed by an assumed volume for each oxide, which the added thickness mostly repeats.", "note": "This is one small glass. Its step scatters from glass to glass by 0.6 to 1.2 V, depending on the layer, so only the mean of many is a prediction. A state's shares are as the DFT code divides it among the atoms, and another division would give other shares.", "zero_of_the_shifts": "The blank only adds HfO₂ to HfO₂, which should shift nothing, yet its vacuum step lies 0.26 ± 0.05 V from that of the stack with no layer, for an unknown cause. So the zero of these shifts is unsure by about that much, and those from the blank were mostly more negative than the measured ones. This layer's mean shift is negative from the blank and positive from the stack with no layer, so the calculation doesn't show which way it moves a threshold.", "threshold_shift_of_all_cells_V": {"mean": -0.148, "standard_error": 0.07, "cells": 128, "mean_from_the_stack_with_no_layer": 0.117}, "r2SCAN": {"vacuum_step_hafnia_less_silica_eV": -1.48, "slab_gap_eV": 4.174, "highest_filled_state_shares": {"O": 0.94, "Si": 0.02, "Hf": 0.01, "Be": 0.02, "Y": 0.0}, "lowest_empty_state_shares": {"O": 0.39, "Si": 0.0, "Hf": 0.61, "Be": 0.0, "Y": 0.0}, "threshold_shift_V": -0.223, "largest_force_left_eV_per_angstrom": 0.118, "dopants": {"Be": {"effective_coordination_number": 2.75, "oxygen_bond_angstrom": 1.548, "share_of_its_oxygens_on_Si": 0.64, "share_of_its_oxygens_on_Hf": 0.27}, "Y": {"effective_coordination_number": 5.49, "oxygen_bond_angstrom": 2.268, "share_of_its_oxygens_on_Si": 0.55, "share_of_its_oxygens_on_Hf": 0.55}}, "Si_O_Si_bridges": 40, "oxygens_on_one_Si": 16, "O_O_bonds": 0}, "structure_from_the_learned_potentials": {"cell_angstrom": [10.5, 10.5, 28.0], "elements": "O O O O O Si Si Si Si O Si Si O O O O O O O O Si Si O O Si Si O O O O Si O O Si Si O O Si O O Si Si Si Si O Si O O O O O O Si Si O O O Si O O O O O Si O O O O O Si O O Hf O Hf Hf Hf Hf O O O O O O O O O O O Hf O O O O O O O O O O O O O O Hf Hf Hf O O O O O Hf Hf Hf O O O O O Hf Hf Hf Hf Hf Hf O Hf O Hf Hf O O O O O Hf Hf O O Hf O O O Be Be O Y Y Y O O Y O O O O O O O Be Be", "tags": "011010011110010011100101011000111100001111111011100001110000000000111001221111211121211221222121121212211212212121211212122122221122111121222112111111111111111111", "positions_angstrom": [[1.5, 6.109, 8.428], [0.158, 9.834, 11.571], [6.47, 5.375, 14.232], [9.453, 1.032, 5.101], [2.301, 8.027, 12.79], [4.208, 8.184, 6.106], [9.647, 2.476, 5.896], [1.22, 8.171, 13.987], [0.015, 0.188, 12.938], [8.365, 8.55, 10.712], [7.885, 4.941, 9.298], [3.072, 6.487, 8.294], [7.533, 4.379, 7.797], [1.988, 7.843, 15.381], [8.498, 3.562, 5.482], [2.8, 2.696, 7.42], [2.455, 1.793, 9.768], [2.371, 4.348, 10.695], [4.971, 7.57, 14.033], [9.347, 2.106, 7.459], [7.524, 4.675, 6.21], [2.298, 2.026, 13.428], [7.769, 8.031, 7.539], [3.262, 2.466, 12.221], [6.704, 9.218, 7.569], [0.029, 6.716, 8.743], [9.063, 6.209, 11.88], [3.265, 4.152, 5.335], [8.193, 6.123, 5.826], [9.105, 8.671, 5.299], [3.17, 2.99, 10.652], [4.749, 3.224, 10.193], [9.362, 0.161, 9.536], [6.225, 2.687, 10.693], [9.963, 10.041, 5.612], [0.976, 9.902, 5.093], [5.645, 8.907, 6.384], [2.952, 1.328, 8.284], [6.488, 1.219, 10.059], [0.826, 1.599, 12.896], [7.911, 7.113, 11.292], [5.825, 6.431, 13.223], [9.763, 9.288, 10.336], [3.239, 4.246, 15.296], [0.133, 8.044, 9.69], [2.338, 2.895, 5.863], [6.156, 2.607, 12.293], [3.826, 6.59, 9.766], [6.988, 6.21, 10.08], [3.351, 7.867, 7.459], [0.69, 3.065, 5.731], [9.98, 10.101, 7.234], [4.397, 5.188, 5.974], [5.351, 0.069, 9.748], [5.961, 9.233, 9.019], [4.095, 6.194, 18.947], [5.934, 4.643, 5.77], [2.359, 10.478, 5.708], [3.961, 5.355, 7.542], [3.424, 9.337, 5.286], [2.252, 0.192, 7.34], [2.692, 1.472, 5.113], [4.458, 0.77, 8.548], [8.807, 7.499, 6.432], [10.143, 7.243, 7.296], [4.354, 6.725, 5.359], [0.867, 9.823, 14.148], [9.395, 5.6, 9.212], [7.451, 3.683, 10.22], [9.003, 0.622, 8.016], [7.481, 0.161, 7.586], [4.661, 10.145, 11.136], [3.964, 4.94, 22.479], [5.114, 3.189, 22.903], [7.75, 8.53, 18.58], [6.02, 2.358, 14.204], [8.795, 3.192, 16.266], [0.762, 8.429, 18.583], [10.364, 3.199, 22.907], [1.268, 10.288, 19.31], [0.738, 5.328, 13.21], [4.184, 0.414, 17.744], [2.672, 3.197, 22.854], [9.151, 2.564, 18.303], [5.435, 4.94, 21.09], [8.948, 10.397, 18.722], [6.594, 6.798, 19.216], [5.434, 8.442, 21.087], [10.361, 10.198, 22.902], [5.739, 10.221, 16.512], [7.919, 10.196, 22.853], [7.961, 8.446, 20.896], [5.435, 1.444, 21.084], [6.45, 10.112, 19.253], [2.669, 10.194, 22.85], [7.246, 4.554, 16.897], [1.354, 6.568, 19.247], [2.713, 1.449, 20.895], [4.11, 3.58, 18.585], [2.712, 8.448, 20.89], [3.055, 0.828, 14.183], [5.111, 10.193, 22.9], [5.109, 6.691, 22.902], [2.567, 4.776, 16.685], [3.935, 7.27, 15.781], [1.3, 10.199, 21.377], [3.183, 1.818, 18.781], [7.962, 4.945, 20.898], [10.36, 6.695, 22.903], [4.163, 9.298, 15.476], [7.918, 6.699, 22.853], [0.4, 9.628, 16.964], [6.553, 3.193, 21.378], [7.496, 1.461, 18.783], [1.303, 3.199, 21.379], [5.168, 5.778, 16.574], [3.411, 5.601, 14.415], [7.964, 1.448, 20.896], [5.346, 8.315, 17.418], [7.921, 3.196, 22.854], [2.447, 4.921, 18.695], [3.962, 8.442, 22.476], [9.212, 8.446, 22.481], [5.853, 4.957, 18.414], [6.549, 6.692, 21.378], [9.215, 4.945, 22.482], [2.668, 6.698, 22.846], [3.967, 1.442, 22.478], [10.193, 4.225, 15.513], [10.5, 1.058, 18.048], [6.55, 10.194, 21.377], [0.184, 8.448, 21.091], [1.548, 3.181, 19.262], [6.588, 3.225, 19.283], [6.833, 7.453, 12.44], [6.76, 1.428, 16.954], [9.216, 1.448, 22.482], [4.308, 8.122, 19.025], [0.185, 1.451, 21.091], [2.713, 4.942, 20.893], [1.298, 6.696, 21.374], [2.744, 8.374, 17.818], [7.538, 9.187, 16.626], [0.184, 4.947, 21.089], [5.135, 6.2, 10.448], [6.373, 5.215, 15.758], [9.043, 0.222, 13.496], [9.242, 9.799, 15.408], [2.367, 10.255, 16.151], [2.636, 5.871, 12.16], [7.778, 2.818, 14.671], [9.459, 7.688, 18.316], [4.368, 9.676, 13.199], [2.04, 3.351, 14.447], [4.533, 3.284, 15.254], [1.877, 1.571, 17.302], [4.948, 5.837, 11.96], [10.208, 7.612, 13.904], [5.874, 0.385, 14.51], [9.743, 1.299, 16.181], [10.044, 6.304, 13.038], [0.643, 4.356, 14.373]]}, "structure_after_r2SCAN": {"cell_angstrom": [10.5, 10.5, 28.0], "elements": "O O O O O Si Si Si Si O Si Si O O O O O O O O Si Si O O Si Si O O O O Si O O Si Si O O Si O O Si Si Si Si O Si O O O O O O Si Si O O O Si O O O O O Si O O O O O Si O O Hf O Hf Hf Hf Hf O O O O O O O O O O O Hf O O O O O O O O O O O O O O Hf Hf Hf O O O O O Hf Hf Hf O O O O O Hf Hf Hf Hf Hf Hf O Hf O Hf Hf O O O O O Hf Hf O O Hf O O O Be Be O Y Y Y O O Y O O O O O O O Be Be", "tags": "011010011110010011100101011000111100001111111011100001110000000000111001221111211121211221222121121212211212212121211212122122221122111121222112111111111111111111", "positions_angstrom": [[1.5, 6.109, 8.428], [0.146, 9.806, 11.494], [6.436, 5.442, 14.161], [9.453, 1.032, 5.101], [2.174, 8.033, 12.652], [4.208, 8.184, 6.106], [9.647, 2.476, 5.896], [1.048, 8.157, 13.813], [-0.099, 0.199, 12.812], [8.326, 8.536, 10.648], [7.858, 4.937, 9.298], [3.072, 6.487, 8.294], [7.533, 4.379, 7.797], [1.77, 7.752, 15.204], [8.498, 3.562, 5.482], [2.8, 2.696, 7.42], [2.416, 1.766, 9.752], [2.315, 4.344, 10.596], [4.817, 7.538, 13.925], [9.347, 2.106, 7.459], [7.524, 4.675, 6.21], [2.165, 2.02, 13.326], [7.769, 8.031, 7.539], [3.176, 2.488, 12.171], [6.704, 9.218, 7.569], [0.018, 6.688, 8.731], [8.887, 6.138, 11.795], [3.265, 4.152, 5.335], [8.193, 6.123, 5.826], [9.105, 8.671, 5.299], [3.122, 2.99, 10.6], [4.697, 3.21, 10.136], [9.343, 0.157, 9.527], [6.164, 2.682, 10.67], [9.963, 10.041, 5.612], [0.976, 9.902, 5.093], [5.645, 8.907, 6.384], [2.952, 1.328, 8.284], [6.475, 1.213, 10.058], [0.702, 1.611, 12.762], [7.803, 7.121, 11.213], [5.741, 6.441, 13.141], [9.731, 9.26, 10.285], [3.097, 4.219, 15.138], [0.112, 8.009, 9.683], [2.338, 2.895, 5.863], [6.028, 2.589, 12.26], [3.805, 6.605, 9.76], [6.909, 6.219, 9.993], [3.351, 7.867, 7.459], [0.69, 3.065, 5.731], [9.98, 10.101, 7.234], [4.397, 5.188, 5.974], [5.342, 0.064, 9.731], [5.96, 9.227, 9.016], [3.844, 6.131, 18.769], [5.934, 4.643, 5.77], [2.359, 10.478, 5.708], [3.961, 5.355, 7.542], [3.424, 9.337, 5.286], [2.252, 0.192, 7.34], [2.692, 1.472, 5.113], [4.458, 0.77, 8.548], [8.807, 7.499, 6.432], [10.143, 7.243, 7.296], [4.354, 6.725, 5.359], [0.713, 9.811, 14.025], [9.374, 5.582, 9.196], [7.388, 3.698, 10.228], [9.003, 0.622, 8.016], [7.481, 0.161, 7.586], [4.59, 10.147, 11.078], [3.69, 4.846, 22.257], [4.84, 3.095, 22.682], [7.499, 8.424, 18.368], [5.853, 2.236, 14.141], [8.631, 3.187, 16.092], [0.496, 8.33, 18.343], [10.09, 3.105, 22.686], [1.005, 10.183, 19.09], [0.634, 5.354, 13.079], [3.912, 0.297, 17.605], [2.398, 3.103, 22.632], [8.902, 2.476, 18.114], [5.161, 4.846, 20.868], [8.693, 10.3, 18.52], [6.358, 6.695, 19.013], [5.16, 8.348, 20.865], [10.087, 10.104, 22.681], [5.496, 10.119, 16.355], [7.645, 10.102, 22.631], [7.687, 8.352, 20.674], [5.162, 1.35, 20.863], [6.189, 10.024, 19.027], [2.396, 10.1, 22.628], [7.065, 4.495, 16.766], [1.083, 6.477, 19.029], [2.44, 1.355, 20.673], [3.844, 3.496, 18.388], [2.438, 8.354, 20.669], [2.898, 0.815, 14.087], [4.838, 10.098, 22.678], [4.835, 6.596, 22.68], [2.386, 4.799, 16.486], [3.714, 7.197, 15.64], [1.026, 10.105, 21.155], [2.917, 1.738, 18.581], [7.689, 4.851, 20.676], [10.086, 6.601, 22.682], [3.921, 9.227, 15.333], [7.644, 6.605, 22.631], [0.134, 9.542, 16.741], [6.279, 3.099, 21.156], [7.244, 1.379, 18.559], [1.029, 3.105, 21.157], [4.968, 5.699, 16.413], [3.291, 5.552, 14.237], [7.69, 1.354, 20.675], [5.102, 8.21, 17.244], [7.648, 3.102, 22.633], [2.2, 4.853, 18.495], [3.688, 8.348, 22.254], [8.939, 8.351, 22.259], [5.614, 4.872, 18.234], [6.275, 6.598, 21.157], [8.942, 4.851, 22.26], [2.394, 6.603, 22.624], [3.694, 1.348, 22.257], [10.03, 4.237, 15.354], [10.232, 0.964, 17.836], [6.277, 10.1, 21.156], [-0.09, 8.354, 20.869], [1.288, 3.106, 19.046], [6.318, 3.114, 19.078], [6.704, 7.498, 12.331], [6.459, 1.372, 16.747], [8.942, 1.354, 22.26], [4.028, 8.061, 18.836], [-0.088, 1.357, 20.869], [2.439, 4.848, 20.671], [1.024, 6.602, 21.153], [2.486, 8.274, 17.607], [7.292, 9.118, 16.429], [-0.09, 4.852, 20.867], [5.124, 6.178, 10.401], [6.227, 5.198, 15.643], [8.902, 0.201, 13.29], [8.993, 9.724, 15.184], [2.13, 10.181, 15.98], [2.576, 5.873, 12.039], [7.603, 2.783, 14.526], [9.197, 7.581, 18.072], [4.171, 9.605, 13.071], [1.875, 3.343, 14.324], [4.37, 3.236, 15.128], [1.616, 1.492, 17.106], [4.907, 5.781, 11.89], [10.026, 7.631, 13.692], [5.714, 0.252, 14.358], [9.481, 1.237, 15.987], [9.908, 6.275, 12.905], [0.496, 4.357, 14.221]]}, "run_times": ["melt and quench of 2 cells with the learned potential PET-MAD, 64 runs (162 atoms): 2,547 to 5,842 s each on 4 vCPUs (AMD EPYC, Intel Xeon).", "r²SCAN relaxation, 128 runs (162 atoms): 96 to 943 s each on 16 vCPUs (AMD EPYC, Intel Xeon).", "HSE06 single point, 4 runs (162 atoms): 410 to 901 s each on 16 vCPUs (AMD EPYC, Intel Xeon)."]}